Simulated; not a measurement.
{"reaction": "[Ru(H₂O)₆]³⁺ + C₂H₈N₂ ⇌ [Ru(C₂H₈N₂)(H₂O)₄]³⁺ + 2 H₂O", "what": "Binding of C₂H₈N₂, to give Ru(III) with 1 × ethylenediamine, at a net charge of +3", "ligand": {"name": "ethylenediamine", "as_a_neutral_molecule": "C₂H₈N₂", "SMILES_without_its_movable_protons,_and_with_its_donors_numbered": "[NH2:1]CC[NH2:2]"}, "about": "An equilibrium in water at 25 °C and infinite dilution, of the sort that decides what wet etches, cleans and polishes dissolve and keep in solution. A complex here has one central atom, and is given in its lowest form found, with whatever number of bound waters that has. Ions and ligands are crossed to fill series, so many of these species would really precipitate, polymerise or react further, or form too slowly to be seen, and none of that is considered.", "series": ["Binding of C₂H₈N₂, to give M(III) with 1 × ethylenediamine, at a net charge of +3", "Binding of L, with a charge of 0, to give Ru(III) with 1 × L, at a net charge of +3", "Binding of C₂H₈N₂, to give Ru(III) with n × ethylenediamine, at a net charge of +3"], "method": {"solvent": "There are two models of the water, both inside a continuum. The fuller one gives each solute 12 explicit outer waters, beyond any that are bound to its centre. The other has no outer waters. The continuum has no hydrogen bonds, and hydrates small or highly charged ions too weakly, so without outer waters a reaction that neutralises charge is often too favourable by many powers of ten.", "structures": "The learned potential OrbMol-v2, with a cheap continuum and corrections from DFT, searched the number of bound waters, the donors, the protons' places, the shape and the conformation. The lowest forms were then relaxed in B3LYP-D4 by PySCF, in C-PCM water with SMD's radii, with def2-SVP on H to F, def2-TZVP on heavier atoms (less the main groups' f functions), and diffuse functions on N, chalcogens and halogens. They were ranked by their free energy in ωB97M-V, the main method, less 8 kJ/mol for each bound water, which is our estimate of its gain from outer waters. The lowest was given outer waters, as were any close second and any likely form with one or two more bound waters, which may last only among outer ones. The lowest of those was then taken, by that method and the potential's vibrations, or by DFT's own where those were in doubt. It's used in every method. The model with no outer waters uses the form from which that cluster was begun, which needn't be its own lowest. Except under its clusters, a species is described below as it is with no outer waters.", "outer_waters": "The learned potential searched about 250 arrangements of the outer waters on that form, and B3LYP-D4 relaxed the whole of the likeliest cluster in which the solute keeps its protons and ligands. Its vibrations are from one-sided differences of DFT's forces, less the potential's estimate of their anharmonic error. A solute X has the chemical potential of X(H₂O)₁₂, less that of (H₂O)₁₂ at a twelfth of the liquid's concentration. One minimum so stands for the liquid's many arrangements. Bound waters may come off as it relaxes, which leaves more than 12 outer ones, and those further ones are subtracted at water's own chemical potential. The solute's conformation isn't searched again among the waters, so it may keep an inner hydrogen bond that they would really open. A free ligand, or an ion with only water's ligands, usually has the mean of two or three independent searches. Any CCSD(T) value with outer waters is ωB97M-V's, plus what CCSD(T) changes in the reaction without them, in which each proton is for this counted as H₃O⁺ less H₂O. There is none if a species has another form among the waters.", "free_energies": "All methods share the terms for nuclear motion: a rigid rotor with B3LYP-D4's unscaled harmonic vibrations, from differences of its forces, with Grimme's free-rotor entropy for modes under about 100 cm⁻¹. Small imaginary wavenumbers, which waters' nearly free turns often give, count as real. The terms include the spin's multiplicity and the symmetry number, which for a complex and its clusters is that of its donors on the nearest ideal polyhedron, halved if it's chiral and its ligand isn't. A linear complex has the whole molecule's, if that is larger. Other forms, conformers and orbital degeneracy aren't counted. Solutes are at 1 mol/L, and water is the pure liquid.", "energies": "Final energies are single points by PySCF, in the def2-TZVPD basis with density fitting, in SMD's continuum of water at 25 °C, with SMD18's radii for Br and I and at least 2 Å for each metal. Elements past Kr have def2's scalar-relativistic core potentials, and there is no other relativity, no spin–orbit coupling and no counterpoise correction. The second continuum is C-PCM, with 1.2 times the van der Waals radii (1.32 Å for H, and at least 2.4 Å for metals) and no surface tensions. The values in a vacuum are on the same structures. There most ions with two or more negative charges don't bind their last electrons, which only the basis holds in. Open shells are unrestricted. Several fillings of the centre's open shell were tried where its levels lie close.", "water": "With outer waters, a water molecule's chemical potential is the step from (H₂O)₁₂ to (H₂O)₁₃, by the means of about 16 searches of each. Without them, it's that of one molecule in the continuum, at 55.34 mol/L.", "properties": "Charges, spins and Wiberg's bond orders are of ωB97M-V's orbitals in SMD, in intrinsic atomic orbitals that are built on the free atoms' Hartree–Fock orbitals. The frontier levels are that calculation's too, where the lowest empty one is often a diffuse state, and the dipole is about the centre of mass.", "tests": "Of 464 species that were searched again with twice the starts, 13 came out over 14 kJ/mol lower with outer waters, which is 2.5 powers of ten in a constant, and 13 as much higher. The largest fall was 25 kJ/mol. Of 925 searches of outer waters on ions that had several, 1 ended over 25 kJ/mol above their middle one, or the lower of two. Such a stray is left out, but wouldn't be noticed in a complex with a ligand, which nearly always has only one. In 189 reactions with no outer waters, ωB97M-V/def2-QZVPPD was 2.9 kJ/mol from the main method on average (4.2% of their free energies' mean size). In 189 reactions with no outer waters, ωB97M-V by Psi4 was 0.9 kJ/mol from the main method on average (1.3% of their free energies' mean size).", "runs": "The runs below include those on rival forms, whose warnings needn't apply to the forms that are used."}, "doubts": ["Some of these results are doubtful; see the notes after them."], "results": [{"model": "with 12 outer waters", "equation": "[Ru(H₂O)₆]³⁺ + C₂H₈N₂ ⇌ [Ru(C₂H₈N₂)(H₂O)₄]³⁺ + 2 H₂O", "known_error": "Against 553 binding constants that were measured, or follow from measured constants, ωB97M-V's values with 12 outer waters were 2.5 powers of ten off on average (50% of their mean size), with a mean error of +1.8. The other methods' average misses were: PBE0-D3(BJ) 3.3, r²SCAN-D4 2.9, CCSD(T) 2.5 (on 131). Between like-charged cases that differ only in the ion or the ligand, the 2741 changes were off by 67% of their measured mean size, and 92% of the 1754 of a power of ten or more had the right sign. Within one oxidation state, the 2708 changes were off by 67% of their measured mean size, and 92% of the 1736 of a power of ten or more had the right sign. The check of ωB97M-V, whose marks were 2 powers of ten, 50% and 85%, was missed. For the 172 with a ligand that we class, like this one, as binding by two donors, the mean error was +2.3, with a standard deviation of 1.8. For the 21 with this ligand, the mean error was +2.8, with a standard deviation of 1.6. Too few have this case's charges or this ion to give an error for those.", "scatter": "Independent searches of one solute's outer waters scatter by about 6 kJ/mol, which here is a standard deviation of about 1.3 in the value.", "log₁₀ K of binding": {"ωB97M-V": 21.8, "PBE0-D3(BJ)": 22.6, "r²SCAN-D4": 21.4}, "agreement": "The 3 methods agree in sign, and span 1.2, or 6% of ωB97M-V's value. They share the structures and the model of the water, whose errors aren't in that spread."}, {"model": "with no outer waters", "equation": "[Ru(H₂O)₆]³⁺ + C₂H₈N₂ ⇌ [Ru(C₂H₈N₂)(H₂O)₄]³⁺ + 2 H₂O", "known_error": "Against 553 binding constants that were measured, or follow from measured constants, ωB97M-V's values with no outer waters were 9.3 powers of ten off on average (185% of their mean size), with a mean error of +9.3. The other methods' average misses were: PBE0-D3(BJ) 10.0, r²SCAN-D4 10.1, LC-ωPBE-D3(BJ) 10.4, CCSD(T) 9.1 (on 188). Between like-charged cases that differ only in the ion or the ligand, the 2741 changes were off by 121% of their measured mean size, and 93% of the 1754 of a power of ten or more had the right sign. Within one oxidation state, the 2708 changes were off by 120% of their measured mean size, and 93% of the 1736 of a power of ten or more had the right sign. The check of ωB97M-V, whose marks were 2 powers of ten, 50% and 85%, was missed. For the 172 with a ligand that we class, like this one, as binding by two donors, the mean error was +9.8, with a standard deviation of 4.6. For the 21 with this ligand, the mean error was +5.5, with a standard deviation of 1.2. Too few have this case's charges or this ion to give an error for those.", "log₁₀ K of binding": {"ωB97M-V": 28.7, "PBE0-D3(BJ)": 30.8, "r²SCAN-D4": 29.5, "LC-ωPBE-D3(BJ)": 31.1}, "agreement": "The 4 methods agree in sign, and span 2.4, or 8% of ωB97M-V's value. They share the structures and the model of the water, whose errors aren't in that spread.", "in_another_continuum": {"ωB97M-V in C-PCM": 34.5}}], "free_energy's_parts_kJ_per_mol": {"ωB97M-V energy in a vacuum": -259.5, "ωB97M-V SMD solvation": 108.8, "B3LYP-D4 nuclear motion, with spin and symmetry": -13.2, "total with no outer waters": -163.9, "ωB97M-V change to the model with outer waters": 39.5, "total with 12 outer waters": -124.3}, "species": [{"species": "[Ru(H₂O)₆]³⁺", "spin": "doublet", "spins_tried": ["doublet"], "ωB97M-V_⟨S²⟩": 0.752, "coordination_number": 6, "shape": "octahedral", "bonds_to_the_centre": [{"donor": "H₂O", "B3LYP-D4_lengths_Å": [2.025, 2.026, 2.033, 2.034, 2.084, 2.084], "ωB97M-V_bond_orders": [0.41, 0.41, 0.41, 0.41, 0.35, 0.35]}], "ωB97M-V_charges_e": {"Ru": 1.47, "H₂O, on average": 0.26}, "ωB97M-V_spin_on_the_centre": 0.92, "most_positive_proton": {"on": "O", "ωB97M-V_charge_e": 0.459, "B3LYP-D4_bond_length_Å": 0.975}, "ωB97M-V_levels_eV": {"highest filled": -10.667, "lowest empty": -1.834}, "ωB97M-V_dipole_D": 0.03, "ωB97M-V_SMD_solvation_energy_kJ_per_mol": -1990.6, "B3LYP-D4_zero_point_energy_kJ_per_mol": 409.2, "symmetry_number": 24, "searched": {"relaxations by the learned potential": 396, "constitutions ranked by DFT": 6, "forms that DFT began to relax": 10}, "its_clusters_with_outer_waters": [{"hydrogen_bonds_given_to_the_outer_waters": 12, "hydrogen_bonds_taken_from_them": 2, "ωB97M-V_charge_on_them_e": 0.99, "B3LYP-D4_bonds_to_the_centre_Å": {"H₂O": [2.018, 2.02, 2.039, 2.05, 2.105, 2.11]}, "ωB97M-V_chemical_potential_less_that_with_no_outer_waters_kJ_per_mol": -108.7}, {"hydrogen_bonds_given_to_the_outer_waters": 12, "hydrogen_bonds_taken_from_them": 2, "ωB97M-V_charge_on_them_e": 0.98, "B3LYP-D4_bonds_to_the_centre_Å": {"H₂O": [2.026, 2.027, 2.041, 2.057, 2.096, 2.103]}, "ωB97M-V_chemical_potential_less_that_with_no_outer_waters_kJ_per_mol": -104.3}, {"hydrogen_bonds_given_to_the_outer_waters": 12, "hydrogen_bonds_taken_from_them": 2, "ωB97M-V_charge_on_them_e": 1.02, "B3LYP-D4_bonds_to_the_centre_Å": {"H₂O": [2.021, 2.027, 2.031, 2.058, 2.094, 2.121]}, "ωB97M-V_chemical_potential_less_that_with_no_outer_waters_kJ_per_mol": -104.6}]}, {"species": "C₂H₈N₂", "spin": "singlet", "most_positive_proton": {"on": "N", "ωB97M-V_charge_e": 0.289, "B3LYP-D4_bond_length_Å": 1.022}, "ωB97M-V_most_negative_donor's_charge_e": -0.72, "ωB97M-V_levels_eV": {"highest filled": -8.885, "lowest empty": 1.43}, "ωB97M-V_dipole_D": 0.48, "ωB97M-V_SMD_solvation_energy_kJ_per_mol": -39.3, "B3LYP-D4_zero_point_energy_kJ_per_mol": 288.7, "symmetry_number": 2, "searched": {"relaxations by the learned potential": 132, "constitutions ranked by DFT": 1, "forms that DFT began to relax": 5}, "its_clusters_with_outer_waters": [{"hydrogen_bonds_given_to_the_outer_waters": 0, "hydrogen_bonds_taken_from_them": 2, "ωB97M-V_charge_on_them_e": -0.24, "ωB97M-V_chemical_potential_less_that_with_no_outer_waters_kJ_per_mol": 13.5}, {"hydrogen_bonds_given_to_the_outer_waters": 1, "hydrogen_bonds_taken_from_them": 2, "ωB97M-V_charge_on_them_e": -0.2, "ωB97M-V_chemical_potential_less_that_with_no_outer_waters_kJ_per_mol": 15.6}, {"hydrogen_bonds_given_to_the_outer_waters": 1, "hydrogen_bonds_taken_from_them": 2, "ωB97M-V_charge_on_them_e": -0.24, "ωB97M-V_chemical_potential_less_that_with_no_outer_waters_kJ_per_mol": 13.2}]}, {"species": "[Ru(C₂H₈N₂)(H₂O)₄]³⁺", "spin": "doublet", "spins_tried": ["doublet"], "ωB97M-V_⟨S²⟩": 0.754, "coordination_number": 6, "shape": "octahedral", "opposite_each_other": ["H₂O and H₂O", "H₂O and amine N of C₂H₈N₂", "H₂O and amine N of C₂H₈N₂"], "bonds_to_the_centre": [{"donor": "amine N of C₂H₈N₂", "B3LYP-D4_lengths_Å": [2.069, 2.072], "ωB97M-V_bond_orders": [0.51, 0.51]}, {"donor": "H₂O", "B3LYP-D4_lengths_Å": [2.029, 2.03, 2.119, 2.127], "ωB97M-V_bond_orders": [0.41, 0.41, 0.29, 0.29]}], "ωB97M-V_charges_e": {"Ru": 1.34, "C₂H₈N₂": 0.74, "H₂O, on average": 0.23}, "ωB97M-V_spin_on_the_centre": 0.96, "most_positive_proton": {"on": "O", "ωB97M-V_charge_e": 0.458, "B3LYP-D4_bond_length_Å": 0.974}, "ωB97M-V_levels_eV": {"highest filled": -10.53, "lowest empty": -1.509}, "ωB97M-V_dipole_D": 2.94, "ωB97M-V_SMD_solvation_energy_kJ_per_mol": -1859.4, "B3LYP-D4_zero_point_energy_kJ_per_mol": 578.3, "symmetry_number": 2, "searched": {"relaxations by the learned potential": 704, "constitutions ranked by DFT": 25, "forms that DFT began to relax": 17}, "other_forms": [{"form": "[Ru(C₂H₉N₂)(OH)(H₂O)₄]³⁺", "spin": "doublet", "shape": "octahedral", "donors": {"amine N of C₂H₉N₂": 1, "H₂O": 4, "OH": 1}, "the_ligands'_movable_protons_are_on": {"amine N": 1}, "free_energy_above_it_with_no_outer_waters_kJ_per_mol": {"ωB97M-V": 31.2, "PBE0-D3(BJ)": 29.8, "r²SCAN-D4": 20.4, "LC-ωPBE-D3(BJ)": 36.5}}], "B3LYP-D4_harmonic_wavenumbers_cm⁻¹": "37i 119 120 135 151 160 176 178 214 221 235 240 292 308 337 356 378 399 410 456 480 503 512 524 541 571 716 751 774 810 822 864 895 898 1005 1008 1071 1110 1148 1205 1273 1316 1327 1379 1425 1456 1462 1571 1575 1607 1609 1621 1640 3080 3082 3141 3150 3437 3441 3501 3504 3692 3698 3717 3718 3775 3780 3789 3791", "B3LYP-D4_atoms_Å": "Ru 0.000 0.000 0.000; N -0.665 0.713 -1.825; C 0.348 1.629 -2.422; C 0.919 2.470 -1.300; N 1.367 1.540 -0.225; H -1.551 1.213 -1.678; H -0.883 -0.052 -2.474; H -0.111 2.252 -3.203; H 1.131 1.007 -2.880; H 0.145 3.124 -0.871; H 1.756 3.093 -1.644; H 1.506 2.052 0.654; H 2.284 1.142 -0.462; O 1.249 -1.296 -0.937; O -1.223 1.266 1.011; O 0.779 -0.698 1.842; O -1.475 -1.521 0.183; H 1.618 -1.122 -1.822; H 1.079 -2.251 -0.853; H -1.973 0.889 1.505; H -1.500 2.122 0.637; H 0.168 -1.212 2.399; H 1.172 -0.024 2.424; H -1.242 -2.268 0.763; H -1.780 -1.917 -0.652", "its_clusters_with_outer_waters": [{"hydrogen_bonds_given_to_the_outer_waters": 10, "hydrogen_bonds_taken_from_them": 1, "ωB97M-V_charge_on_them_e": 0.75, "B3LYP-D4_bonds_to_the_centre_Å": {"amine N of C₂H₈N₂": [2.074, 2.091], "H₂O": [2.025, 2.043, 2.064, 2.144]}, "ωB97M-V_chemical_potential_less_that_with_no_outer_waters_kJ_per_mol": -70.4}], "the_first_cluster's_B3LYP-D4_atoms_Å": "Ru 0.000 0.000 0.000; N -1.384 0.651 -1.426; C -0.775 1.735 -2.245; C 0.045 2.618 -1.323; N 0.976 1.739 -0.566; H -2.225 1.010 -0.961; H -1.706 -0.116 -2.024; H -1.554 2.314 -2.762; H -0.130 1.267 -3.002; H -0.602 3.127 -0.595; H 0.602 3.379 -1.889; H 1.371 2.213 0.258; H 1.778 1.483 -1.152; O 1.025 -1.010 -1.424; O -1.002 1.044 1.442; O 1.548 -0.542 1.382; O -1.084 -1.649 0.604; H 0.645 -1.204 -2.341; H 1.612 -1.744 -1.110; H -0.922 0.638 2.354; H -1.985 1.115 1.253; H 1.247 -1.104 2.139; H 1.951 0.291 1.762; H -0.668 -2.534 0.708; H -2.038 -1.729 0.304; O -3.556 -1.581 -0.242; H -4.165 -2.303 0.045; H -3.352 -1.745 -1.192; O 0.320 -3.945 0.886; H 1.225 -3.726 0.556; H 0.333 -4.870 1.175; O 2.552 -2.707 -0.038; H 3.471 -2.960 -0.214; H 2.578 -1.962 0.599; O 0.883 2.089 4.435; H 0.300 1.300 4.349; H 1.365 1.963 5.266; O -3.540 0.994 0.710; H -4.273 1.257 1.286; H -3.712 0.060 0.436; O -0.030 -1.423 -3.760; H 0.363 -2.164 -4.247; H -0.939 -1.723 -3.513; O -1.126 -4.352 -1.614; H -0.645 -4.209 -0.773; H -1.670 -5.138 -1.459; O -2.434 -2.221 -2.695; H -3.051 -2.555 -3.364; H -2.017 -3.028 -2.292; O 0.649 -2.311 3.234; H 0.477 -3.007 2.564; H 1.291 -2.687 3.856; O -0.772 -0.051 3.847; H -1.605 -0.196 4.322; H -0.362 -0.939 3.724; O -5.205 -3.579 0.651; H -6.109 -3.273 0.826; H -5.313 -4.306 0.018; O 2.367 1.843 2.173; H 1.894 1.995 3.032; H 3.307 1.988 2.360"}], "notes_on_the_results": {"doubts": ["C₂H₈N₂: In a cluster with outer waters: It has an imaginary wavenumber of 102i cm⁻¹, which was counted as real, so it may not be a minimum."]}, "run_times": ["a search by a learned potential (OrbMol-v2, with a cheap continuum), with single points by B3LYP-D4 in C-PCM water in PySCF, 6 runs (3 to 28 atoms): 18 to 581 s each on 8 vCPUs (AMD EPYC, Intel Xeon).", "relaxation of the likeliest forms by B3LYP-D4 in C-PCM water, in PySCF, 2 runs (19 atoms): 747 to 863 s each on 8 vCPUs (AMD EPYC).", "a search by a learned potential (OrbMol-v2, with a cheap continuum), with single points and forces by B3LYP-D4 in C-PCM water in PySCF, 3 runs (19 to 31 atoms): 160 to 636 s each on 8 vCPUs (Intel Xeon).", "relaxation of the likeliest forms by B3LYP-D4 in C-PCM water, in PySCF, 2 runs (3 to 12 atoms): 17 to 76 s each on 4 vCPUs (AMD EPYC).", "vibrations by B3LYP-D4 in C-PCM water, in PySCF, 2 runs (3 to 12 atoms): 5 to 132 s each on 4 vCPUs (AMD EPYC).", "def2-TZVPD single points in PySCF, in four functionals in SMD water, and in ωB97M-V also in C-PCM and a vacuum, 13 runs (3 to 28 atoms): 11 to 1,552 s each on 4 vCPUs (AMD EPYC, Intel Xeon).", "vibrations by B3LYP-D4 in C-PCM water, in PySCF, 3 runs (19 to 28 atoms): 388 to 1,147 s each on 16 vCPUs (AMD EPYC, Intel Xeon).", "a search of outer waters by a learned potential (OrbMol-v2, with a cheap continuum), 7 runs (48 to 61 atoms): 456 to 1,603 s each on 32 vCPUs (AMD EPYC, Intel Xeon).", "relaxation with outer waters by B3LYP-D4 in C-PCM water, in PySCF, 6 runs (48 to 55 atoms): 734 to 1,447 s each on 16 vCPUs (AMD EPYC, Intel Xeon).", "vibrations with outer waters by B3LYP-D4 in C-PCM water, in PySCF, 16 runs (48 to 61 atoms): 1,394 to 2,979 s each on 32 vCPUs (AMD EPYC, Intel Xeon).", "def2-TZVPD single points in PySCF, in three functionals in SMD water, 6 runs (48 to 55 atoms): 549 to 2,246 s each on 16 vCPUs (AMD EPYC).", "relaxation of the likeliest forms by B3LYP-D4 in C-PCM water, in PySCF, 2 runs (28 atoms): 1,850 to 1,923 s each on 16 vCPUs (AMD EPYC).", "relaxation with outer waters by B3LYP-D4 in C-PCM water, in PySCF (61 atoms): 1,902 s on 32 vCPUs (AMD EPYC).", "def2-TZVPD single points in PySCF, in three functionals in SMD water (61 atoms): 1,213 s on 32 vCPUs (AMD EPYC)."]}